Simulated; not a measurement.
{"formula": "AgInTeSe", "space_group": "Cc", "property": "point defect", "of": {"defect": "Fe on In's site"}, "method": {"name": "DD-RSH-CAM supercell at one k-point, with the atoms held where r²SCAN+rVV10 left them after a search in PBEsol, and corrected for its size", "program": "VASP 6.6.1, with our DFT code for the band gap and the permittivities, and pydefect 0.10.1 for the correction", "known_error": "Only four levels of V to Ni in semiconductors were checked, which were 0.5 eV from measured ones on average and up to 1.2."}, "notes": ["Those differ slightly, which adds to the error of any difference between the runs, and can by itself fail a check.", "Where Fe has a partly filled d or f shell, its levels are less sure, since its structures and spins come from semilocal functionals, and a hybrid too can misplace such a shell.", "Only the nearest neighbours are listed, so longer bonds may be left out.", "The remaining notes are on the crystal's structure and ground state.", "r²SCAN+rVV10 puts Cu's and Ag's filled d levels too high, so such a compound's gap is typically 0.6 to 1.1 eV too narrow, and can close.", "With spin–orbit coupling a gap in r²SCAN+rVV10 is usually too narrow, so it needn't be nearer the real one than the gap without."], "caution": "Some of these results are doubtful; see the notes after them.", "values": {"host_band_gap_eV": 1.22, "stable_charges": [0, -1], "transition_levels": [{"charges": "0/-1", "above_valence_band_eV": 0.32, "below_conduction_band_eV": 0.9}]}, "structure": {"cell": {"a": 8.888, "b": 8.899, "c": 7.527, "beta": 125.23}, "sites": [["Ag", "4a", 0, 0.1396, 0], ["In", "4a", 0.0198, 0.383, 0.4984], ["Te", "4a", 0.135, 0.1214, 0.7482], ["Se", "4a", 0.1362, 0.3796, 0.2495]], "relaxed_in": "r²SCAN+rVV10", "starting_structure": "a calculated one from the Open Quantum Materials Database"}, "ground_state": {"method": "r²SCAN+rVV10", "program": "our DFT code", "energy_above_hull_meV_per_atom": 7, "magnetic_order": "none"}, "notes_on_the_results": {"notes": ["Charges from +3 to −3 were calculated, in a supercell of 48 atoms whose images lie 11.7 Å apart. There, at one mean-value k-point, away from Γ, VASP relaxed 34 defect structures with PBEsol, and then, with r²SCAN+rVV10, the best at each charge that the defect held. A relaxation stops, often at its first step in the second functional, once it is predicted to gain under 4 meV more in the first or 8 meV in the second, and that gain is counted. One that runs out of steps may have up to 50 meV left. The size correction (after Kumagai and Oba) uses a static permittivity of 10.3 to 11.2 by axis, from our DFT code's perturbation theory with r²SCAN. That functional gives this crystal a direct gap of only 0.48 eV, so the permittivity is a rough one, from a coarse k-mesh that avoids the points of high symmetry.", "VASP then ran DD-RSH-CAM on three of the defect's structures and on the perfect cell, with the atoms held. Those are the states that were stable in r²SCAN or might become so, with any other spin that lay lowest in PBEsol but that neither of the two could hold, and the hybrid hasn't tested any other charge. The valence-band top is the perfect cell's highest level, moved by r²SCAN's step from its k-point to the true top, and the gap of 1.2 eV is DD-RSH-CAM's by our DFT code. These values leave out spin–orbit coupling, which narrows the ground state's gap by 0.10 eV. DD-RSH-CAM's share of exact exchange falls from 100% at short range to 11% at long range, which is the inverse of the crystal's electronic permittivity, and is half way between at 0.4 Å.", "As the Fermi level rises through the gap, the defect's charge goes from 0 to −1. (0/−1) lies 0.32 eV above the valence-band top and 0.90 eV below the conduction-band bottom. No positive state was found to be stable in the gap.", "Counting from the valence-band top, the study from r²SCAN+rVV10's energies, in HSE06's gap of 0.9 eV, has (0/−1) at 0.77 eV. That puts (0/−1) 0.15 eV below HSE06's conduction-band bottom.", "At a charge of −1, with four unpaired electrons and 98% of the atoms' spin on one Fe, it has 2 Se at 2.42 Å and 2 Te at 2.63 Å, where In had 2 Se at 2.61 Å and 2 Te at 2.79 Å. At a charge of 0, with five unpaired electrons and 89% of the atoms' spin on one Fe, it has 2 Se at 2.41 Å and 2 Te at 2.62 Å, where In had 2 Se at 2.61 Å and 2 Te at 2.79 Å.", "In DD-RSH-CAM some of the charge is in a band at a charge of +3, so that state is left out.", "At a charge of −1, DD-RSH-CAM leaves a force of 1.0 eV/Å, net of any in the perfect cell, on an atom, so that state might gain up to some tenths of an eV by relaxing."]}, "run_times": {"this_property": ["Our DFT code, r²SCAN DFPT permittivity and Born charges with their ground state (8 atoms, 180 k-points, further k-points of its own for the field's response): 4.6 min on 16 vCPUs (AMD EPYC).", "Our DFT code, RPA@r²SCAN dielectric matrix at one q-point with its ground state (8 atoms, 2 k-points, 1,014 empty bands, 150 eV screening cutoff): 20 s on 16 vCPUs (Intel Xeon).", "Our DFT code, DD-RSH-CAM single point (8 atoms, 75 k-points): 2.1 min on 16 vCPUs (AMD EPYC).", "Our DFT code, DD-RSH-CAM's screened stand-in single point with band energies (8 atoms, 75 k-points, bands at 1 k-point): 3.1 min on 16 vCPUs (AMD EPYC).", "Our DFT code, r²SCAN single point, 2 runs (8 atoms): 12 s (36 k-points) and 30 s (180 k-points) on 4 vCPUs (AMD EPYC).", "Our DFT code, r²SCAN single point with band energies (8 atoms, 100 k-points, bands at 146 k-points): 18 s on 16 vCPUs (AMD EPYC).", "Our DFT code, r²SCAN single point with band energies (8 atoms, 100 k-points, bands at 5 k-points): 19 s on 4 vCPUs (AMD EPYC).", "Our DFT code, HSE06 single point with band energies (8 atoms, 75 k-points, bands at 1 k-point): 2.7 min on 16 vCPUs (AMD EPYC).", "Our DFT code, HSE06 single point (8 atoms, 75 k-points): 2.3 min on 16 vCPUs (AMD EPYC).", "Our DFT code, r²SCAN single point with band energies (8 atoms, 75 k-points, bands at 4 k-points): 14 s on 4 vCPUs (AMD EPYC).", "Our DFT code, r²SCAN DFPT permittivity and Born charges with their ground state (8 atoms, 32 k-points): 2.3 min on 16 vCPUs (AMD EPYC).", "Our DFT code, r²SCAN DFPT Γ-point phonons with their ground state (8 atoms, 32 k-points): 12 min on 16 vCPUs (AMD EPYC).", "pydefect, finite-size charge corrections, 39 runs: 2 to 3 s each on 4 vCPUs, summing to 88 s.", "Its runs, timed or not, include those on the perfect crystal, and the semilocal search for the defect's structures."]}}